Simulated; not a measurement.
{"formula": "Ca3TcO6", "space_group": "R-3", "property": "effective masses", "method": {"name": "r²SCAN without spin–orbit coupling or phonons, as the bare bands' conductivity masses, averaged over each edge's carriers at 300 K", "program": "The DFT code and BoltzTraP2 26.3.1"}, "notes": ["A carrier's mass is the harmonic mean over directions.", "The distance to the next band is the least at one k-point, among the states within 0.1 eV of the edge.", "The masses are averaged over magnetic domains.", "A density-of-states mass is that of one band with both spins which would hold as many carriers.", "The moments are held in their order, which a real crystal may have lost at 300 K. Another order, even of nearly the same energy, can halve or double a heavy mass.", "Coordinates of k are in the reciprocal axes of the conventional cell.", "The remaining notes are on the crystal's structure and ground state.", "r²SCAN can choose the wrong magnetic order, or give one to a crystal that really has none."], "caution": "Some of these results are doubtful; see the notes after them.", "values": {"electron_mass_mₑ": 3.4, "electron_masses_by_direction_mₑ": {"in the ab plane": 2.9, "along c": 4.8}, "electron_density_of_states_mass_mₑ": 3.0, "effective_density_of_conduction_states_at_300_K_per_cm3": 1.3e+20, "conduction_bottom_at": "zone-boundary point k = (0.5, 0.5, 0)", "distance_to_the_next_conduction_band_of_its_spin_eV": 0.01, "distance_to_the_conduction_bottom_of_the_other_spin_eV": 0.4, "hole_mass_mₑ": 6.5, "hole_masses_by_direction_mₑ": {"in the ab plane": 6.3, "along c": 6.9}, "hole_density_of_states_mass_mₑ": 5.5, "effective_density_of_valence_states_at_300_K_per_cm3": 3.2e+20, "valence_top_at": "near k = (0.09, 0.14, 0.01)", "distance_to_the_next_valence_band_of_its_spin_eV": 0.01, "distance_to_the_valence_top_of_the_other_spin_eV": 1.53}, "structure": {"cell": {"a": 9.341, "c": 10.888}, "sites": [["Ca", "18f", 0.0425, 0.27, 0.2035], ["Tc", "3a", 0, 0, 0], ["Tc", "3b", 0, 0, 0.5], ["O", "18f", 0.0268, 0.178, 0.8966], ["O", "18f", 0.0268, 0.1848, 0.4036]], "relaxed_in": "r²SCAN", "starting_structure": "a calculated one from the Alexandria database"}, "ground_state": {"method": "r²SCAN", "program": "dft", "energy_above_hull_meV_per_atom": 0, "magnetic_order": "ferromagnetic"}, "notes_on_the_results": {"notes": ["The gap of these bands, 0.10 eV, is well under HSE06's, 1.44, but HSE06 can overstate the gaps of such compounds, so either may be the nearer.", "The real crystal may be a metal, without these band edges.", "The remaining notes are on the crystal's structure and ground state.", "A distortion to a lower symmetry strains the crystal by up to 0.7% and shifts atoms by up to 0.04 Å, which is averaged out in the structure that is given.", "Without a U, the gap in r²SCAN of a compound with moments on an open d shell can be several times too narrow."], "on_the_method": {"known_error": "We have no test on magnets or on bands as narrow as its electrons' and holes', whose masses depend strongly on the functional, and whose real carriers often hop as small polarons."}}, "run_times": {"this_property": ["r²SCAN single point with band energies, 6 runs (20 atoms, 128 k-points, spin-polarised): from 45 s (bands at 1 k-point) to 1.9 min (bands at 267 k-points) on 16 vCPUs (Intel Xeon), summing to 7.7 min.", "BoltzTraP2, band interpolation and Boltzmann transport (20 atoms, 7 bands, 625 irreducible k-points): 8 s on 4 vCPUs (AMD EPYC).", "Together these used 2.1 vCPU-hours."]}}